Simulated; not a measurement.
{"material": "amorphous Al₇₇Si₂₃ oxide", "nominal_atomic_percent": {"Al": 29.45, "O": 61.76, "Si": 8.8}, "how_its_cells_were_made": "The learned potential PET-MAD-S 1.6 cooled 6 melts of about 102 atoms (starting temperature 3600 to 4400 K) at 79 to 97 K/ps, with its pressure corrected to DFT's, to 45% of their starting temperature, and then to 300 K in a few ps. VASP, in r²SCAN+rVV10 without spin, then relaxed each glass's atoms and volume at 0 K. Springs kept the hot anions from pairing. So fast a quench leaves more disorder than a real glass has, and the composition may really crystallise or unmix.", "cell": "Number 6 of 6. One cell's values scatter about the glass's.", "atoms_in_the_cell": {"Al": 30, "O": 63, "Si": 9}, "structure": {"method": "A learned potential's quench, last relaxed in r²SCAN+rVV10 by our DFT code.", "cubic_cell_side_angstrom": 10.461, "positions_angstrom": {"Al": [[1.73, 2.62, 4.19], [3.65, 4.21, 2.53], [3.63, 3.16, 0.12], [6.44, 0.14, 4.55], [2.52, 5.17, 6.14], [5.06, 2.13, 7.92], [8.29, 3.01, 0.59], [9.18, 9.26, 3.97], [4.94, 6.55, 0.9], [5.71, 1.62, 1.75], [8.95, 1.87, 3.08], [0.77, 0.27, 4.98], [7.13, 7.59, 3.2], [1.73, 0.6, 0.17], [1.76, 8.61, 2.63], [8.13, 3.1, 8.21], [5.18, 4.71, 8.43], [0.89, 3.52, 1.19], [1.99, 6.12, 0.67], [10.04, 6.97, 2.0], [6.56, 5.8, 5.46], [0.92, 5.42, 4.0], [5.08, 9.66, 6.85], [7.93, 2.97, 5.45], [8.27, 0.1, 9.59], [3.84, 10.33, 3.87], [9.39, 5.82, 6.54], [2.8, 8.66, 10.33], [9.49, 5.63, 9.83], [7.61, 7.92, 0.12]], "O": [[7.43, 5.87, 3.81], [1.76, 3.82, 2.79], [3.88, 3.42, 4.12], [4.98, 0.96, 0.26], [8.67, 9.34, 0.41], [4.82, 2.0, 6.19], [9.03, 6.8, 0.57], [8.07, 1.82, 9.61], [6.29, 3.98, 5.24], [0.54, 5.06, 0.29], [0.13, 1.78, 4.18], [6.42, 7.48, 1.48], [8.72, 4.11, 9.56], [0.33, 8.59, 1.5], [10.13, 6.2, 8.21], [3.38, 9.19, 7.11], [8.67, 3.55, 3.94], [8.48, 1.89, 6.85], [6.76, 9.61, 9.82], [2.06, 2.31, 0.38], [2.43, 9.83, 1.29], [8.55, 4.27, 6.69], [3.33, 7.29, 0.91], [7.29, 9.18, 3.94], [8.92, 10.06, 8.08], [8.93, 7.78, 3.06], [1.38, 6.69, 2.46], [9.31, 0.08, 2.66], [0.01, 0.52, 0.29], [4.4, 5.89, 2.65], [5.93, 8.35, 7.53], [4.07, 4.43, 6.55], [0.11, 6.17, 5.36], [1.34, 0.42, 6.65], [4.65, 3.06, 1.59], [4.41, 8.87, 9.84], [2.97, 4.66, 0.83], [9.9, 5.36, 2.84], [1.57, 7.33, 9.76], [2.1, 10.08, 9.2], [4.88, 9.9, 5.15], [4.05, 3.23, 8.91], [0.72, 9.24, 3.97], [7.9, 6.87, 6.34], [5.19, 5.59, 9.94], [5.99, 5.81, 7.26], [9.44, 10.15, 5.5], [2.47, 0.93, 4.17], [6.35, 3.31, 8.13], [5.09, 0.44, 8.26], [5.45, 7.04, 4.65], [5.25, 0.61, 3.08], [9.82, 2.75, 1.57], [7.44, 1.88, 1.74], [1.5, 4.03, 5.26], [7.72, 4.47, 1.55], [7.61, 1.5, 4.39], [7.64, 7.01, 9.06], [2.2, 5.98, 7.62], [2.8, 6.18, 4.68], [0.94, 8.42, 7.49], [6.9, 10.4, 6.34], [3.42, 8.47, 3.44]], "Si": [[8.36, 4.79, 2.96], [1.14, 7.0, 8.2], [5.27, 10.18, 9.73], [4.76, 3.41, 5.46], [6.88, 7.14, 7.66], [9.88, 9.9, 1.29], [8.44, 0.23, 6.7], [4.01, 6.96, 3.9], [1.96, 9.71, 7.54]]}}, "density": {"method": "The volume that VASP's r²SCAN+rVV10 gave after the learned potential's quench.", "known_error": "It was 4% from the measured density (root mean square) in 45 oxide glasses and dense films.", "g_per_cm3": 3.0}, "thermal_conductivity": {"method": "Calculated by the harmonic theory of Allen and Feldman, in r²SCAN+rVV10 without spin, by our plane-wave PAW DFT code. That relaxed the cell's atoms again at its volume, to 0.003 eV/Å, and found its force constants by perturbation theory, at 500 eV and Γ. They were interpolated to 4×4×4 wavevectors, with the long-ranged forces of the Born charges. A mode's diffusivity sums its couplings to the others by the heat flux, and we gave that sum's delta function a Gaussian's standard deviation of 1.5 meV, which is four spacings of the lower half of the modes. The modes have Bose–Einstein statistics, and the structure is frozen at every temperature. Anharmonicity, the long free paths of sound waves, any electrons' heat and a film's interfaces are left out.", "known_error": "It usually reads low, and it failed its check on films. For about 55 bulk oxide glasses at room temperature, it gave a median 0.8 of the measured value, and 0.65 to 1.1 for eight in ten. About a quarter of those were measured as diffusivities, which we multiplied by our own heat capacities. For 19 oxide and nitride films the median was 0.8 too, but that range was 0.5 to 1.6, and it predicted the changes between one laboratory's films no better than assuming none. In–Zn and In–Ga–Zn oxides read 0.45 to 0.75, and no oxide of Hf or Zr could be checked. Other temperatures are nearly unchecked, and the cold values can be much lower still, as Si₃N₄'s was at 100 K.", "at_300_k_w_per_m_k": 1.4, "along_x_y_and_z_at_300_k_w_per_m_k": [1.28, 1.41, 1.53], "by_temperature_w_per_m_k": {"100 K": 0.536, "150 K": 0.851, "200 K": 1.09, "250 K": 1.27, "300 K": 1.4, "400 K": 1.57, "500 K": 1.67, "600 K": 1.73}}, "dielectric_response": {"method": "Perturbation theory in r²SCAN+rVV10 by our DFT code, on a shifted 2×2×2 mesh, with the ions' part from the harmonic modes at Γ. One soft mode can dominate that part in a cell.", "known_error": "These weren't themselves checked against measurements. In 356 oxide cells both constants were a median 2% above those of a method in VASP, whose static constant erred by about 25% against measured oxides. That one was 1.6 to 1.8 times too high for five of nine films with much La or Zr, and only 0.4 to 0.6 of the four highest measured constants, those of Nb₂O₅, SrTa₂O₆, LaLuO₃ and a bismuth borate.", "electronic_dielectric_constant": 2.69, "static_dielectric_constant": 8.34, "mean_born_charges_e": {"Al": 2.81, "O": -1.79, "Si": 3.14}}, "run_times": ["r²SCAN+rVV10 relaxation, perturbation theory with a field and Allen–Feldman sums in our DFT code (102 atoms): 426 s on 16 vCPUs (AMD EPYC)."]}